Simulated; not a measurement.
{"material": "Fm-3m BaF₂(111) on Fm-3m CoSi₂(111)", "what": "A dielectric film's permittivity, and the inverse capacitance of its ideal interface, calculated in r²SCAN+rVV10", "check_against_measurements": "The interface capacitance from this method failed its check against measurements, so it is only an ideal, abrupt interface's and shouldn't be taken for a real device's. On six measured capacitors it did worse than guessing, being about 60 m²/F too low for two of amorphous Al₂O₃, for which sapphire stood in, and from 7 too low to 9 too high for the others. The permittivities were far better than guessing, but also missed the bars that were set beforehand: the static one through a few crystals with soft modes, and the electronic one narrowly.", "cell": {"method": "Both lattices are from r²SCAN+rVV10 in VASP, and the electrode is strained to fit the film. This is the pair's smallest fit, whose faces needn't be those that would grow. The learned potential PET-MAD, with D3's dispersion, relaxed 32 placings and chose the endings and how the two lie. r²SCAN+rVV10 in our DFT code then relaxed the stack to 0.01 eV/Å, within any symmetry that it nearly had, and with the electrode's last 3 Å held where that potential left it. The DFT runs have no spin. It wasn't searched for unstable modes, and nothing tests whether the two would react.", "film": {"bulk_lattice_lengths_A": [6.155, 6.155, 6.155], "atoms": 54, "thickness_between_outer_atoms_A": 20.0, "plane_at_the_interface_before_relaxing": "3 F"}, "electrode": {"bulk_lattice_lengths_A": [5.308, 5.308, 5.308], "atoms": 48, "thickness_between_outer_atoms_A": 10.5, "plane_at_the_interface_before_relaxing": "4 Si", "strain_in_the_plane": "+0.4% and +0.4%"}, "shortest_distance_across": "1.74 Å, from the electrode's Si to the film's F"}, "definitions": "The permittivity is along the film's normal. For a film of thickness t, 1/C per area is t/(ε ε₀) plus this one interface's inverse capacitance, and a capacitor's other interface adds its own. t counts from where the film would begin if all its atoms had the density of its middle, and each Å by which that plane is moved into the film adds 11.29/ε m²/F. A negative value only means that the film acts thinner than t. The added oxide thickness is the same quantity in Å of SiO₂. The electrode's imperfect screening is included. A small part of that, the Fermi level's rise within its bands, was worked out from its levels outside the program. Here t counts from 1.38 Å above the electrode's highest atom. Our DFT code's own output counts t from the input's dielectric_boundary, midway between the two sides, and lacks that small part, so it prints another value.", "with_relaxed_ions": {"method": "r²SCAN+rVV10, on 4×4 k-points with 0.15 eV of Gaussian smearing. A charged sheet over the film draws in 3×10¹² electrons per cm², and the values come from a straight line through the potential's change in the film. The ions relax in its field, at 0 K, with the film free along its normal and in shear but clamped in its plane. Constant forces cancel those that the first relaxation left.", "program": "Our DFT code (PAW, 500 eV)", "known_error": "The permittivity was a median of 4% from measurements at room temperature, on 39 crystals, but four of the five measured above 30 came out 18 to 110% too high. The inverse capacitance failed its check, and in trials on about 40 stacks a thicker film, a tighter relaxation or an electrode's finer k-mesh moved it by up to 0.8 m²/F, but for one that then fell into another structure.", "errors_from_the_lines_bend_and_any_leak_alone": {"permittivity": 0.03, "inverse_capacitance_m2_per_F": 0.07}, "static_permittivity": 7.4, "inverse_interface_capacitance_m2_per_F": 0.0, "added_oxide_thickness_A": 0.0}, "with_frozen_ions": {"method": "r²SCAN+rVV10, on 4×4 k-points with 0.15 eV of Gaussian smearing. A charged sheet over the film draws in 3×10¹² electrons per cm², and the values come from a straight line through the potential's change in the film. The ions are frozen.", "program": "Our DFT code (PAW, 500 eV)", "known_error": "The permittivity was 5% too high on average, against 36 measured crystals. This inverse capacitance wasn't compared with measurements. A k-mesh twice as fine moved it by up to 0.3 m²/F on ten electrodes. VASP repeated it within 0.5 on five of the six stacks that had a value in both codes.", "errors_from_the_lines_bend_and_any_leak_alone": {"permittivity": 0.001, "inverse_capacitance_m2_per_F": 0.03}, "electronic_permittivity": 2.3, "inverse_interface_capacitance_m2_per_F": 2.7, "added_oxide_thickness_A": 0.9}, "bulk_crystal": {"method": "The dielectric response of the film's bulk crystal in r²SCAN+rVV10, along the film's normal, at 0 K and in a fixed cell", "program": "our DFT code", "known_error": "Against measurements, the electronic value was 5% too high on average (41 crystals). The static one was a median of 5% off (43), but up to 60% too high where a mode is soft, and over three times too high in rutile.", "pressure_at_this_lattice_GPa": 0.2, "static_permittivity": 7.33, "electronic_permittivity": 2.3}, "structure": {"about": "As relaxed above. The first 54 atoms are the film's.", "cell_in_the_plane_A": [[0.0, 7.539], [-6.529, -3.769]], "symbols": "F Ba F F Ba F F Ba F F Ba F F Ba F F Ba F F Ba F F Ba F F Ba F F Ba F F Ba F F Ba F F Ba F F Ba F F Ba F F Ba F F Ba F F Ba F Si Co Si Si Co Si Si Co Si Si Co Si Si Co Si Si Co Si Si Co Si Si Co Si Si Co Si Si Co Si Si Co Si Si Co Si Si Co Si Si Co Si Si Co Si Si Co Si", "positions_A": "-4.54 0.09 38.23; -2.36 1.35 37.42; -4.54 2.61 36.51; -2.36 1.35 34.79; -4.54 2.61 33.87; -4.54 0.09 32.98; -4.54 2.61 31.20; -4.54 0.09 30.31; -2.36 1.35 29.42; -4.54 0.09 27.64; -2.36 1.35 26.75; -4.53 2.60 25.86; -2.36 1.35 24.08; -4.53 2.60 23.19; -4.57 0.08 22.29; -4.41 2.53 20.53; -4.60 0.06 19.65; -2.35 1.34 18.20; -6.72 3.86 38.23; -4.54 5.12 37.42; -0.19 2.61 36.51; -4.54 -2.42 34.79; -0.19 2.61 33.87; -0.19 0.09 32.98; -6.72 -1.16 31.20; -0.19 0.09 30.31; -4.54 -2.42 29.42; -0.18 0.09 27.64; -4.54 5.12 26.75; -6.72 -1.17 25.86; -4.54 5.12 24.08; -0.19 2.60 23.19; -6.68 3.84 22.29; -0.31 2.53 20.53; -6.64 3.82 19.65; -4.53 5.12 19.18; -2.36 3.86 38.23; -0.19 5.12 37.42; -2.36 6.38 36.51; -6.72 1.35 34.79; -2.36 -1.16 33.87; -2.36 3.86 32.98; -2.36 6.38 31.20; -2.36 3.86 30.31; -6.72 1.35 29.42; -2.36 3.86 27.64; -6.71 1.35 26.75; -2.36 6.38 25.86; -6.71 1.35 24.08; -2.36 -1.15 23.19; -2.36 3.89 22.29; -2.36 -1.02 20.53; -2.35 3.94 19.65; -0.18 5.12 19.21; -3.44 3.22 6.00; -4.52 1.34 6.61; -2.35 1.34 7.38; -4.52 1.34 8.91; -2.35 1.34 9.67; -3.43 3.23 10.38; -2.35 1.34 11.97; -3.44 3.23 12.69; -4.52 1.34 13.42; -3.43 3.21 14.99; -4.51 1.33 15.71; -2.35 1.34 16.46; -3.44 -0.55 6.00; -4.52 -2.43 6.61; -2.35 5.11 7.38; -4.52 -2.43 8.91; -2.35 5.11 9.67; -3.43 -0.54 10.38; -2.35 5.11 11.97; -3.43 -0.54 12.69; -4.52 -2.43 13.41; -3.42 -0.53 14.99; -4.52 -2.43 15.69; -2.33 5.13 16.29; -0.17 5.11 6.00; -1.26 3.22 6.61; -5.61 -0.55 7.38; -1.26 3.23 8.91; -5.61 -0.54 9.67; -0.17 5.11 10.37; -5.61 -0.54 11.97; -0.17 5.11 12.68; -1.26 3.22 13.43; -0.17 5.11 14.96; -1.27 3.22 15.72; -5.63 -0.53 16.29; -0.17 1.34 6.00; -1.26 -0.55 6.61; -5.61 3.22 7.38; -1.26 -0.54 8.91; -5.61 3.23 9.67; -0.17 1.34 10.38; -5.61 3.23 11.97; -0.17 1.34 12.69; -1.26 -0.54 13.43; -0.18 1.35 14.99; -1.25 -0.53 15.72; -5.61 3.21 16.29"}, "run_times": ["structure search with the learned potential PET-MAD and D3 (102 atoms): 97 s on 16 vCPUs (Intel Xeon).", "r²SCAN+rVV10 relaxation of the stack in our DFT code (102 atoms): 345 s on 16 vCPUs (AMD EPYC).", "r²SCAN+rVV10 gating of the stack with frozen ions in our DFT code (102 atoms): 572 s on 16 vCPUs (AMD EPYC).", "r²SCAN+rVV10 gating of the stack with relaxed ions in our DFT code (102 atoms): 1,184 s on 32 vCPUs (AMD EPYC).", "r²SCAN+rVV10 dielectric response of the bulk crystal in our DFT code (3 atoms): 16 s on 16 vCPUs (AMD EPYC)."]}